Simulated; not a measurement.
{"formula": "Sc2Nb4Si3C3", "space_group": "C2/c", "property": "Bader charges", "method": {"name": "r²SCAN, with Bader's analysis of the density", "program": "our DFT code", "known_error": "In our tests on over 100 crystals, our DFT code's and VASP's mean charges of an element differed by 0.01 e in the median, and by about 0.3 e at most, in perchlorates, where our DFT code's match a calculation with all the electrons."}, "notes": ["A Bader charge is not an oxidation state: in a salt it's usually smaller, and in an alloy it also counts how the atoms share the space.", "Our own script averages the atoms' charges, and gives any maximum of the density on a bond between two like atoms of a non-metal or metalloid to those atoms.", "Electrons between the atoms, as in an electride, count as an atom's unless the density has a maximum there."], "structure": {"cell": {"a": 9.52, "b": 5.503, "c": 13.624, "beta": 103.82}, "sites": [["Sc", "8f", 0.0451, 0.0807, 0.8957], ["Nb", "8f", 0.1135, 0.4104, 0.0891], ["Nb", "8f", 0.2224, 0.4194, 0.4108], ["Si", "4e", 0, 0.5293, 0.25], ["Si", "8f", 0.1964, 0.1095, 0.2513], ["C", "4c", 0.25, 0.25, 0], ["C", "8f", 0.0847, 0.2537, 0.5001]], "relaxed_in": "r²SCAN", "starting_structure": "a calculated one from the Open Quantum Materials Database"}, "values": {"mean_charges_e": {"Sc": 1.59, "Nb": 1.37, "Si": -0.99, "C": -1.89}, "mean_basin_volumes_Å3": {"Sc": 10.1, "Nb": 13.2, "Si": 21.0, "C": 12.5}}, "ground_state": {"method": "r²SCAN", "program": "our DFT code", "energy_above_hull_meV_per_atom": 111, "magnetic_order": "none"}, "run_times": {"this_property": ["Our DFT code, r²SCAN single point with Bader charges (24 atoms, 300 k-points): 15 s on 16 vCPUs (AMD EPYC)."]}}